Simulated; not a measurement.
{"formula": "Mg4Zn3Ga4", "space_group": "P2/m", "property": "electric field gradients and quadrupole couplings", "method": {"name": "r²SCAN", "program": "dft", "known_error": "In our tests on 74 crystals, 83 quadrupole couplings of various elements lay typically 10% from the measured ones, and within 25% four times in five, though small ones can be far off."}, "notes": ["The gradients are for atoms at rest. Vzz is the tensor's principal value of largest size. A coupling is the size of eQVzz/h, for the isotope's tabulated quadrupole moment Q (Stone, IAEA, INDC(NDS)-0833, 2021). A site's number counts its element's sites in the structure's order."], "caution": "Some of these results are doubtful; see the notes after them.", "values": {"sites": {"Mg1": {"Vzz_1e21_V_per_m2": -0.2, "asymmetry": 1.0, "isotope": "25Mg", "quadrupole_coupling_size_MHz": 0.942, "highest_NQR_line_MHz": 0.249}, "Mg2": {"Vzz_1e21_V_per_m2": -0.46, "asymmetry": 0.72, "isotope": "25Mg", "quadrupole_coupling_size_MHz": 2.21, "highest_NQR_line_MHz": 0.613}, "Zn1": {"Vzz_1e21_V_per_m2": -4.81, "asymmetry": 0.53, "isotope": "67Zn", "quadrupole_coupling_size_MHz": 14.2, "highest_NQR_line_MHz": 4.06}, "Zn2": {"Vzz_1e21_V_per_m2": 6.13, "asymmetry": 0.02, "isotope": "67Zn", "quadrupole_coupling_size_MHz": 18.1, "highest_NQR_line_MHz": 5.42}, "Ga1": {"Vzz_1e21_V_per_m2": 8.42, "asymmetry": 0.33, "Vzz_axis": "along b", "isotope": "69Ga", "quadrupole_coupling_size_MHz": 34.8, "highest_NQR_line_MHz": 17.7}, "Ga2": {"Vzz_1e21_V_per_m2": 8.32, "asymmetry": 0.08, "Vzz_axis": "along b", "isotope": "69Ga", "quadrupole_coupling_size_MHz": 34.4, "highest_NQR_line_MHz": 17.2}}}, "structure": {"cell": {"a": 4.269, "b": 3.263, "c": 14.185, "beta": 98.45}, "sites": [["Mg", "2m", 0.1805, 0, 0.3611], ["Mg", "2m", 0.4465, 0, 0.8943], ["Zn", "1b", 0, 0.5, 0], ["Zn", "2n", 0.3622, 0.5, 0.7239], ["Ga", "2n", 0.092, 0.5, 0.1828], ["Ga", "2n", 0.2733, 0.5, 0.5472]], "relaxed_in": "r²SCAN", "starting_structure": "a calculated one from the Alexandria database"}, "ground_state": {"method": "r²SCAN", "program": "dft", "energy_above_hull_meV_per_atom": 69, "magnetic_order": "none"}, "notes_on_the_results": {"notes": ["By Löwdin's projections, Ga1's p orbital along the axis of Vzz holds 0.90 electrons, and the two across it 1.25 each on average; Ga2's p orbital along the axis of Vzz holds 0.81 electrons, and the two across it 1.01 each on average. These counts move charge from anions to cations, so they compare only between sites with like neighbours, and to about 0.03 electron. In our tests such counts followed large changes of a gradient, but not always those of about 10%.", "At Mg1, Mg2, Zn1 and Zn2, a coarser mesh of k-points may change the gradient by up to a quarter, or by 0.04 × 10²¹ V/m² where it is small.", "Where the asymmetry is near 1, Vzz's sign and axis say little.", "The remaining notes are on the crystal's structure and ground state.", "The crystal's structure is within 0.1 Å of space group Cmmm.", "The crystal's relaxation began in space group P-1 with 11 atoms in the primitive cell, and ended within 0.03 Å of the higher symmetry of space group P2/m."]}, "run_times": {"this_property": ["r²SCAN single point with electric field gradients, 2 runs (11 atoms): 15 s (480 k-points) and 42 s (1,024 k-points) on 16 vCPUs (AMD EPYC).", "r²SCAN single point (11 atoms, 480 k-points): 31 s on 16 vCPUs (AMD EPYC).", "Together these used 23 vCPU-minutes."]}}